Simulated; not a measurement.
{"formula": "Y2PtSn2", "space_group": "C2/m", "property": "Mössbauer parameters", "of": {"nucleus": "119Sn"}, "method": {"name": "r²SCAN", "program": "dft", "known_error": "In our tests its isomer shifts missed 27 measured ones by 0.12 mm/s on average, and its splittings were typically a quarter off, and too large for tin(II)."}, "notes": ["The parameters are for atoms at rest. Velocities are for the γ ray of 23.87 keV. The splitting has the sign of eQVzz, for the excited level's tabulated quadrupole moment Q of −132 mb (Stone, IAEA, INDC(NDS)-0833, 2021). A site's number counts its element's sites in the structure's order.", "The hyperfine field rests on the calculated magnetic order, leaves out its orbital and dipolar parts, and isn't given as a value. At Sb in Pd₂MnSb it was 15% too large (Phys. Rev. C 13, OSTI 7362589).", "The isomer shift is against CaSnO₃ or SnO₂, from the density at the nucleus by a straight line that is fitted to the measured shifts of 27 sites. How well it ranks similar crystals hasn't been tested.", "Spin–orbit coupling is left out, which can move the gradients at and beside Pt and Sn. In our tests it moved some heavy elements' by next to nothing, and Bi's in Bi₂Se₃ by over half.", "The gradients are those of the magnetic state, whose order, uneven filling of the orbitals or slight distortion can give a site a gradient or an asymmetry that the structure's symmetry forbids."], "caution": "The crystal's structure or ground state is in some doubt; see the notes after the results.", "structure": {"cell": {"a": 10.93, "b": 4.51, "c": 11.018, "beta": 116.62}, "sites": [["Y", "4i", 0.0003, 0, 0.3278], ["Y", "4i", 0.1843, 0, 0.1222], ["Pt", "4i", 0.2789, 0, 0.6736], ["Sn", "4i", 0.3474, 0, 0.4505], ["Sn", "4i", 0.4661, 0, 0.115]], "relaxed_in": "r²SCAN", "starting_structure": "a guess, made by putting other elements into a known structure and scaling its cell"}, "values": {"sites": {"Sn1": {"isomer_shift_mm_per_s": 1.7, "quadrupole_splitting_mm_per_s": -1.36, "Vzz_1e21_V_per_m2": 16.5, "asymmetry": 0.03, "Vzz_axis": "at 76° to its shortest bond (to Pt)", "contact_hyperfine_field_T": null}, "Sn2": {"isomer_shift_mm_per_s": 1.78, "quadrupole_splitting_mm_per_s": -1.13, "Vzz_1e21_V_per_m2": 13.4, "asymmetry": 0.38, "Vzz_axis": "along c", "contact_hyperfine_field_T": null}}, "mean_isomer_shift_mm_per_s": 1.74}, "ground_state": {"method": "r²SCAN", "program": "dft", "energy_above_hull_meV_per_atom": 33, "magnetic_order": "ferromagnetic", "kind_of_order_is_decided_in_this_method": false}, "notes_on_the_results": {"notes": ["At Sn1 the calculation gives a contact hyperfine field of +1.2 T, counted as positive along the crystal's net spin moment.", "At Sn2 the calculation gives a contact hyperfine field of −2.8 T, counted as positive along the crystal's net spin moment.", "By Löwdin's projections, Sn1's valence shell holds 1.37 s and 3.01 p electrons, of which the p orbital along the axis of Vzz holds 0.87 electrons, and the two across it 1.07 each on average; Sn2's valence shell holds 1.35 s and 3.18 p electrons, of which the p orbital along the axis of Vzz holds 0.91 electrons, and the two across it 1.13 each on average. These counts move charge from anions to cations, so they compare only between sites with like neighbours, and to about 0.03 electron. In our tests such counts followed large changes of a gradient, but not always those of about 10%. In a few test crystals an s electron was worth about +3.6 mm/s of shift, and a p electron −0.4.", "The remaining notes are on the crystal's structure and ground state.", "The magnetic order is undecided, since the lowest states are too close to rank with confidence. DFT often gives a metal weak moments that the real one lacks, so this one's may not be real."]}, "run_times": {"this_property": ["r²SCAN single point with electric field gradients, 2 runs (10 atoms, spin-polarised): 1.7 min (960 k-points) and 3.0 min (1,620 k-points) on 16 vCPUs (AMD EPYC).", "r²SCAN single point (10 atoms, 450 k-points, spin-polarised): 81 s on 16 vCPUs (AMD EPYC).", "Together these used 96 vCPU-minutes."]}}